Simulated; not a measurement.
{"defect": "Si in place of Al", "place": "1.6 Å into the amorphous Al₂O₃ from interface 2, the lower (001) face of Si under Al₂O₃", "stack": "Al₂O₃ on Si(001)", "series": ["Si on the Al site of amorphous Al₂O₃ in a stack of Al₂O₃ on Si(001), by its depth at interface 2, the lower (001) face of Si under Al₂O₃"], "model": "The clean cell has 255 atoms and is 10.9 × 10.9 Å in the plane. It repeats 17 Å of Si and 15 Å of amorphous Al₂O₃, with no vacuum. The cell is a periodic stack of 17 Å of Si(001), at its own r²SCAN lattice in the plane, and 15 Å of amorphous Al₂O₃, of about 3.2 g/cm³. The channel's two faces have 24 Si–O and 4 Si–H bonds, and 2 Si–Si between their own atoms. The film has just enough oxygen to close every shell. The learned potentials NEP89 and PET-MAD melted the film and cooled it over about 110 ps, with restraints that kept the faces' chosen bonds, the layers and a small dipole, and kept it from crystallising. It was chosen from several such quenches for a clean gap and a weak field in the channel, in r²SCAN. r²SCAN made and undid 12 defects in it, to let it settle, and relaxed its atoms and its period. A real interface has many local structures, and this is only one model. The disorder of so small a cell leaves a built-in field of about 0.7 V/nm in the film, in HSE06, which shifts its levels with depth.", "method": "Plane-wave PAW DFT in our DFT code, with waves that fade out about a cutoff of 510 eV and end at 561, the one k-point (¼, ¼, ¼) and 0.01 eV of Gaussian smearing. The meta-GGA r²SCAN and the screened hybrid HSE06 each relaxed all the atoms, at a fixed lattice. The learned potential PET-MAD, which knows no charge, relaxed 48 starts near this site and proposed 16 forms. Rough neutral single points, and then the relaxed states' orbitals, suggested which charges could be stable with the Fermi level between about -1.6 and 2.1 eV on HSE06's scale below. No charge past ±4 was tried, nor past ±2 in a cell that differs from the clean one only by an O atom or an added H. r²SCAN relaxed the likeliest forms, and some that were built by rule, with the charge +1, 0 or −1. In each charge that it held, it also relaxed any new form among the lowest two that another learned potential found from those forms and 32 or more distortions. That search had two rounds, whose starts and forms are counted together, repeats included. The second had more and other distortions, and handed up to twice as many forms to r²SCAN. HSE06 relaxed the lowest of them and further starts, with the charge +1, 0 or −1. Each charge's lowest state was then solved again, in every functional, with a free spin and a search for lower electronic states. A charge counts only if it stays at the defect. Its periodic images are removed by this study's own solution of Komsa and Pasquarello's model, with a Gaussian charge and a fitted dipole between layers of calculated permittivity, lined up at the far atoms. As a check, HSE06 relaxed each state again in a cell of twice the area, without that search. A layer's band edges are calculated apart, in the same functional on a k-mesh, and lined up by the potential at its inner atoms. They are the bulk material's, and lack a thin layer's confinement, though a monolayer's are those of the lone sheet. A crystal's have r²SCAN's shift from spin–orbit coupling, which nothing else has, and a glass's lie in the tails of its bands. No energy has vibrations or temperature.", "known_errors": "Against 10 measured levels of dangling bonds at Si and SiC under SiO₂, HSE06 was 0.58 eV off on average (28% of the gap). That failed our check, as it did no better between like cases than predicting no change. On Si its +1/0 levels were on average 0.31 eV too low (28%), and its 0/−1 levels 0.13 eV too high (12%). On SiC those of a C adatom over a second-layer C, which may not be the measured centre, were 2.01 eV too high (62%). Against 46 measured levels of main-group defects in bulk crystals, placed in the middle of such stacks' channels, HSE06 gave a value for 43, and was 0.13 eV off on average (7% of the gap). That missed our marks, but beat predicting no change between like cases. Against 24 measured levels of transition metals placed likewise, HSE06 was 0.18 eV off on average (13% of the gap). That passed our check. Against 9 measured levels in insulators, which are less surely assigned, HSE06 gave a value for 7, and was 0.54 eV off on average (8% of the insulator's calculated gap), mostly too low. That missed our marks, but beat predicting no change between like cases. Against 36 measured valence offsets at insulators, HSE06 was 0.73 eV off on average (36% of their size), mostly too low. That missed our marks, but beat predicting no change between like cases. HSE06's isotropic hyperfine couplings were a median of 22% from 9 measured ones. That missed our marks, but beat predicting no change between like cases. This stack's HSE06 barrier for holes from Si into amorphous Al₂O₃, as a mean over its interfaces, is 0.44 eV (14%) under the median of 4 laboratories' measurements, which span 0.8 eV. This stack's HSE06 barrier for electrons from the valence edge of Si into amorphous Al₂O₃, as a mean over its interfaces, is 0.74 eV (22%) under the median of 2 laboratories' measurements. A 4×4 k-mesh moved r²SCAN's formation energies of seven defects by up to 0.03 eV (about 1%) in a stack on Si that is 12 Å wide, and a Si vacancy's by 0.18 eV (about 5%) in one of 11 Å. The search for forms had one round unless the method says two, and it can miss a lower one, above all in a glass. After one round, a harder search put some charge over 0.1 eV lower in r²SCAN in 18 of 70 random defects, by 0.55 eV on average (19% of those formation energies) and up to 1.3. After two, a third round did so in 8 of 50 others, by 0.47 eV on average (23% of those formation energies) and up to 1.0. A state with fewer than two unpaired electrons had our DFT code's light search for lower electronic states, and its standard one lowered none of 180 such states. In 139 defects, VASP's r²SCAN levels on the same structures differed by 0.02 eV on average (0.8% of the first layer's HSE06 gap).", "notes": ["In charge +1 the atoms ended in different forms in HSE06 and r²SCAN, so part of their difference is one of structure.", "The defect may have further levels in its own layer's wider gap, since a charge whose orbital lies in the bands of Si can't be kept on it here.", "A level within about 1 eV of an edge of amorphous Al₂O₃ may be that of a carrier which the glass traps by itself, beside the defect.", "At a level outside the gap of Si, one of the two charges would in time give its carrier to those bands. It stays at the defect here, since this thin cell's gap is wider or its own atoms hold it."], "conventions": "Edges, levels and orbitals count from each functional's own valence edge of Si, where that layer comes nearest to the defect. A formation energy has the Fermi level there, and exchanges atoms with Si and fcc Al. A solid element has its r²SCAN structure, a dense k-mesh, and no spin unless it's Cr, Mn, Fe, Co or Ni. A hybrid's energy for a metal is a doubtful zero, as the program often warned there of an unstable state, and its search lowered Co and Ni by 0.1 to 0.3 eV an atom. Atoms keep their numbers in the clean stack. The near atoms' places count from the defect's centre, with z across the layers. Each is at its periodic image nearest that, so a bond may cross the cell's edge. An IAO charge is an atom's charge in our DFT code's intrinsic atomic orbitals. A distortion includes any shift of whole layers against each other, which so small a cell can exaggerate.", "the_site_in_the_clean_stack_in_HSE06": {"atoms": [{"atom": "Al163", "bonds_angstrom": ["O 1.667", "O 1.688", "O 1.799", "O 1.830"], "bond_angles_degrees": [89.4, 107.3, 108.2, 113.6, 116.7, 119.8], "iao_charge": 1.36}]}, "band_edges_eV": {"HSE06": {"Si": {"valence": 0.0, "conduction": 1.13}, "amorphous Al₂O₃": {"valence": -3.3, "conduction": 2.14}}, "HISS": {"Si": {"valence": 0.0, "conduction": 1.41}, "amorphous Al₂O₃": {"valence": -3.75, "conduction": 2.76}}, "TASK": {"Si": {"valence": 0.0, "conduction": 1.0}, "amorphous Al₂O₃": {"valence": -2.98, "conduction": 3.14}}, "r²SCAN": {"Si": {"valence": 0.0, "conduction": 0.76}, "amorphous Al₂O₃": {"valence": -2.7, "conduction": 1.68}}, "G₀W₀ from HSE06, in the bulk crystal, on HSE06's scale, with no like correction to the defect's levels": {"known_error": "G₀W₀'s edges aren't shown to be better than the hybrids'. It has no vertex terms or vibrations, its gap of Si is 1.41 eV, or 26% over the 1.12 measured at room temperature, and a start from r²SCAN made seven crystals' gaps 6 to 15% narrower.", "Si": {"valence": -0.55, "conduction": 0.86}}}, "lowest held charges as the Fermi level rises through the gap of Si": {"HSE06": ["+1"], "HISS": ["+1"], "TASK": ["+1"], "r²SCAN": ["+1"]}, "charge_transition_levels": [{"charges": "+1/−1", "eV": {"HSE06": 1.55, "HISS": 1.86, "TASK": 1.18, "r²SCAN": 1.27}, "against Si": {"over the conduction edge": ["HSE06", "HISS", "TASK", "r²SCAN"]}, "in_HSE06": {"both_charges_can_be_the_lowest": true, "mass_weighted_distortion_angstrom_root_u": 10.9, "note": "The two charges differ in their bonds, so the distortion and any relaxation energy include that rebonding, which may have a barrier.", "from the edges of Si, eV": {"over_valence": 1.55, "under_conduction": -0.43}, "from the edges of amorphous Al₂O₃, eV": {"over_valence": 4.85, "under_conduction": 0.59}, "eV in a cell of twice the area": 1.54}}], "charge_states": [{"charge": "+1", "formation_energy_eV": {"HSE06": 0.45, "HISS": 0.32}, "in_HSE06": {"net_spin_moment_mu_B": 0, "atoms": [{"atom": "Si256", "bonds_angstrom": {"O203": 1.571, "O122": 1.602, "O119": 1.626, "O176": 1.674}, "bond_angles_degrees": [99.9, 107.9, 108.6, 110.2, 114.9, 115.1], "iao_charge": 1.81}, {"atom": "O119", "bonds_angstrom": {"Si1": 1.624, "Si256": 1.626}, "bond_angles_degrees": [156.7], "iao_charge": -0.9, "iao_charge_in_the_clean_stack": -0.87}, {"atom": "Al182", "bonds_angstrom": {"O142": 1.725, "O147": 1.77, "O116": 1.863, "O117": 1.883}, "bond_angles_degrees": [92.2, 98.6, 103.0, 104.5, 122.2, 139.7], "iao_charge": 1.36, "iao_charge_in_the_clean_stack": 1.35}, {"atom": "O207", "bonds_angstrom": {"Al151": 1.698, "Al252": 1.701}, "bond_angles_degrees": [153.5], "iao_charge": -0.93, "iao_charge_in_the_clean_stack": -0.89}], "new_bonds_angstrom": {"O116–Al182": 1.86, "O119–Si256": 1.63, "O122–Si256": 1.6, "O176–Si256": 1.67, "O203–Si256": 1.57}, "broken_bonds_angstrom": {"O119–Al182": 3.08, "Al182–O207": 3.29}, "largest_move_of_a_host_atom_angstrom": {"within 5 Å": 1.22, "beyond": 0.47}, "included_correction_for_periodic_images_eV": 0.0, "near_atoms_angstrom": {"Si256": [0.0, 0.0, 0.0], "O203": [-0.76, -1.27, -0.54], "O122": [1.27, -0.44, 0.87], "O119": [-0.9, 1.0, 0.91], "O176": [0.35, 1.01, -1.29], "Al151": [-0.95, 1.01, -2.72], "Al150": [-1.6, -1.7, -1.98], "Si4": [1.68, -1.4, 2.14], "Si1": [-1.51, 1.64, 2.27], "Al145": [1.23, 2.55, -1.46], "O223": [-2.3, -0.11, -2.42], "O147": [0.31, 3.83, -0.56], "O207": [-1.34, 2.66, -2.54], "O135": [3.31, -0.47, -2.04], "O190": [0.15, 0.33, -3.91], "O211": [-0.54, -2.34, -3.24], "O118": [2.68, -2.56, 1.59], "O117": [-2.28, 3.03, 1.54], "Al182": [-1.13, 4.04, 0.44], "O142": [-2.3, 4.62, -0.69], "Al252": [-2.42, 3.96, -2.37], "O116": [-0.24, 5.18, 1.62]}}, "change of HSE06's formation energy in a cell of twice the area, eV": -0.06, "higher_forms_without_the_electronic_search": {"HSE06": [{"eV_higher": 0.04, "net_spin_moment_mu_B": 0, "new_bonds_angstrom": {"O119–Si256": 1.68, "O122–Si256": 1.59, "O128–Al145": 1.85, "O135–Al145": 1.86, "Al145–O190": 2.1, "O176–Si256": 1.66, "O201–Al250": 2.15, "O203–Si256": 1.58}, "broken_bonds_angstrom": {"O128–Al162": 2.89, "Al132–O201": 2.51, "Al145–O147": 4.08, "Al145–O152": 2.98, "O227–Al253": 2.74}}], "r²SCAN": [{"eV_higher": 0.08, "net_spin_moment_mu_B": 0, "new_bonds_angstrom": {"O116–Al182": 1.87, "O119–Si256": 1.63, "O122–Si256": 1.6, "O176–Si256": 1.67, "O203–Si256": 1.57, "O227–Al253": 2.04}, "broken_bonds_angstrom": {"O119–Al182": 3.08, "Al182–O207": 3.28}}, {"eV_higher": 0.19, "net_spin_moment_mu_B": 0, "new_bonds_angstrom": {"O119–Si256": 1.69, "O122–Si256": 1.59, "O176–Si256": 1.67, "O203–Si256": 1.57}}, {"eV_higher": 0.25, "net_spin_moment_mu_B": 0, "new_bonds_angstrom": {"O119–Si256": 1.71, "O122–Si256": 1.6, "Al151–O188": 2.02, "O176–Si256": 1.6, "O203–Si256": 1.58}, "broken_bonds_angstrom": {"Al151–O176": 3.09, "O188–Al218": 2.5}}, {"eV_higher": 0.85, "net_spin_moment_mu_B": 0, "new_bonds_angstrom": {"O122–Si256": 1.6, "O135–Si256": 1.75, "O176–Si256": 1.68, "O201–Al250": 2.16, "O203–Si256": 1.59}, "broken_bonds_angstrom": {"Al132–O201": 2.51}}]}}, {"charge": "−1", "formation_energy_eV": {"HSE06": 3.55, "HISS": 4.04, "r²SCAN": 3.28}, "in_HSE06": {"net_spin_moment_mu_B": 0, "atoms": [{"atom": "Si256", "bonds_angstrom": {"O203": 1.59, "O122": 1.614, "O176": 1.733, "Si1": 2.352}, "bond_angles_degrees": [102.4, 104.9, 108.8, 110.2, 114.5, 115.0], "iao_charge": 1.42}, {"atom": "Si1", "bonds_angstrom": {"O119": 1.66, "Si256": 2.352, "Si16": 2.388, "Si9": 2.474}, "bond_angles_degrees": [80.0, 99.7, 118.1, 119.2, 119.2, 121.7], "iao_charge": 0.49, "iao_charge_in_the_clean_stack": 0.96}, {"atom": "O117", "bonds_angstrom": {"Si6": 1.637, "Al182": 1.737}, "bond_angles_degrees": [128.8], "iao_charge": -0.94, "iao_charge_in_the_clean_stack": -0.84}, {"atom": "Al132", "bonds_angstrom": {"O198": 1.83, "O164": 1.834, "O236": 1.838, "O186": 1.921, "O178": 1.976}, "iao_charge": 1.3, "iao_charge_in_the_clean_stack": 1.29}, {"atom": "O201", "bonds_angstrom": {"Al254": 1.766, "Al148": 1.882, "Al250": 2.25}, "bond_angles_degrees": [99.1, 120.2, 140.6], "iao_charge": -0.88, "iao_charge_in_the_clean_stack": -0.88}, {"atom": "Al182", "bonds_angstrom": {"O117": 1.737, "O119": 1.741, "O142": 1.749, "O147": 1.836}, "bond_angles_degrees": [90.9, 99.3, 102.2, 110.7, 124.5, 132.3], "iao_charge": 1.31, "iao_charge_in_the_clean_stack": 1.35}, {"atom": "O207", "bonds_angstrom": {"Al151": 1.703, "Al252": 1.709}, "bond_angles_degrees": [154.0], "iao_charge": -0.93, "iao_charge_in_the_clean_stack": -0.89}], "new_bonds_angstrom": {"Si1–Si256": 2.35, "O122–Si256": 1.61, "O176–Si256": 1.73, "O203–Si256": 1.59}, "broken_bonds_angstrom": {"Si1–O117": 2.8, "Al132–O201": 2.46, "Al182–O207": 2.87}, "largest_move_of_a_host_atom_angstrom": {"within 5 Å": 0.96, "beyond": 0.24}, "included_correction_for_periodic_images_eV": 0.05, "near_atoms_angstrom": {"Si256": [0.04, -0.14, 0.2], "O176": [0.32, 0.95, -1.13], "O203": [-0.77, -1.32, -0.5], "O122": [1.46, -0.68, 0.73], "Si1": [-1.2, 1.11, 1.75], "O119": [-1.83, 1.71, 0.34], "Al151": [-0.97, 0.92, -2.52], "Al145": [1.17, 2.5, -1.34], "Al150": [-1.64, -1.79, -1.9], "Si4": [1.78, -1.45, 2.16], "O223": [-2.35, -0.2, -2.36], "Al182": [-1.52, 3.42, 0.19], "O147": [0.17, 3.73, -0.45], "O190": [0.12, 0.29, -3.81], "O207": [-1.39, 2.57, -2.55], "O135": [3.28, -0.51, -2.03], "O211": [-0.59, -2.4, -3.19], "O118": [2.77, -2.65, 1.71], "Si9": [-0.02, 2.68, 3.26], "Si16": [-2.66, 0.06, 3.32], "O117": [-2.25, 3.71, 1.74], "O142": [-2.42, 4.5, -0.85], "Al252": [-2.5, 3.87, -2.51], "Al250": [0.62, 1.39, -5.32], "Si6": [-3.82, 4.05, 2.09], "O198": [-0.36, 3.08, -5.23], "O201": [-1.39, 0.71, -6.06], "Al254": [-3.05, 0.47, -5.49], "O178": [0.81, 1.86, -7.1], "Al132": [-0.85, 2.92, -6.98], "Al148": [-1.6, 0.1, -7.83], "O236": [-2.16, 4.22, -7.02], "O164": [-1.69, 1.9, -8.25], "O186": [0.23, 4.09, -8.05]}}, "change of HSE06's formation energy in a cell of twice the area, eV": -0.08, "higher_forms_without_the_electronic_search": {"r²SCAN": [{"eV_higher": 0.35, "net_spin_moment_mu_B": 0, "new_bonds_angstrom": {"Si1–Si256": 2.48, "O119–Al151": 1.95, "O119–Si256": 1.8, "O122–Si256": 1.7, "O176–Si256": 1.77, "O203–Si256": 1.63}, "broken_bonds_angstrom": {"Si1–O119": 2.69, "Al132–O201": 2.43}}]}}], "to_add_to_HSE06's_formation_energies_eV": {"with Al from amorphous Al₂O₃ that is in equilibrium with the element O": -7.49}, "charges_tried_and_not_held": {"HSE06": {"0": "an electron lay in the stack's own empty states, wholly or in part"}, "r²SCAN": {"0": "an electron lay in the stack's own empty states, wholly or in part"}}, "agreement_of_the_functionals": {"formation_energies_of_one_sign": "2 of 2"}, "run_times": ["r²SCAN relaxation in our DFT code (255 atoms): 63 s on 16 vCPUs (AMD EPYC).", "search of the defect's forms with the learned potential PET-MAD, 2 runs (255 atoms): 408 to 418 s each on 16 vCPUs (AMD EPYC).", "r²SCAN single point with a search for lower states in our DFT code (255 atoms): 123 s on 16 vCPUs (AMD EPYC).", "r²SCAN rough single points on the proposed forms in our DFT code, 4 runs (255 atoms): 110 to 122 s each on 16 vCPUs (AMD EPYC 9755, Intel Xeon 6975P-C).", "r²SCAN relaxation in our DFT code, 19 runs (255 atoms): 10 to 25 s each on one H100.", "relaxations with a learned potential, and not DFT, 4 runs (255 atoms): 6 to 15 s each on one shared H100.", "r²SCAN single point with a search for lower states in our DFT code, 4 runs (255 atoms): 11 s each on one H100.", "HSE06 relaxation in our DFT code (255 atoms): 289 s on 16 vCPUs (AMD EPYC).", "HSE06 single point with a search for lower states in our DFT code (255 atoms): 433 s on 32 vCPUs (AMD EPYC).", "HSE06 relaxation in our DFT code, 6 runs (255 to 510 atoms): 16 to 36 s each on one H100.", "HSE06 single point with a search for lower states in our DFT code, 2 runs (255 atoms): 32 to 33 s each on one H100.", "HISS single point with a search for lower states in our DFT code, 2 runs (255 atoms): 47 to 49 s each on one H100.", "HISS single point with a search for lower states in our DFT code (255 atoms): 512 s on 32 vCPUs (AMD EPYC).", "TASK single point with a search for lower states in our DFT code, 2 runs (255 atoms): 11 s each on one H100.", "TASK single point with a search for lower states in our DFT code (255 atoms): 87 s on 16 vCPUs (AMD EPYC).", "HSE06 relaxation in our DFT code (510 atoms): 31 s on one H200."]}